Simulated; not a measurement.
{"formula": "Sc4Sn3", "space_group": "I-43d", "property": "relaxed structure and formation energy", "method": {"name": "r²SCAN", "program": "dft", "known_error": "On alloys and other crystals with few anions or none in our tests, it missed measured formation enthalpies by 0.05 eV per atom and volumes by 1.5% on average. Its competing phases and elements may have used any of our builds. Put on one zero, their energies agreed within 0.13 meV per atom in nine of ten, but about one magnetic run in fifty ended in another state."}, "notes": ["A learned potential took the relaxation's first steps, and DFT finished it. No distortion of lower symmetry was looked for, except any that an order of spins or orbitals brings, so the crystal may be unstable against one.", "The values with spin–orbit coupling rest on a further run, with no atom moved. All the others leave it out.", "The hull is built from a list of measured and predicted phases of these elements, in the same method. Most of those were relaxed by a learned potential and then loosely by DFT, which in a few left the potential's cell as it was.", "In our tests the cohesive energies of 22 transition metals missed by 0.4 eV per atom on average, and a compound carries its elements' errors in proportion.", "The formation energy is relative to hcp Sc (ferromagnetic in r²SCAN, unlike the real metal; the moments lower that metal by about 40 meV per Sc atom) and grey Sn.", "Our list of phases has no other structure of this formula, so none was compared.", "r²SCAN puts grey tin, the reference for Sn, about 0.1 eV per atom too far below white tin, the metal (against the real difference in Mehl et al., arXiv:2010.07168). So a metal's formation energy can be about 0.1 eV too high for each Sn atom, as our fit to measured intermetallics also finds, with a wide scatter. That changes its energy above the hull only where elemental Sn is a competing phase."], "caution": "Some of these results are doubtful; see the notes after them.", "values": {"formation_energy_eV_per_atom": -0.723, "energy_above_hull_meV_per_atom": 13, "cohesive_energy_eV_per_atom": 4.42, "band_gap_eV": 0.0, "states_at_fermi_level_per_eV_per_atom": 0.18, "unenhanced_sommerfeld_coefficient_mJ_per_K2_per_mol_of_atoms": 0.42, "density_g_per_cm3": 5.32, "volume_Å3_per_atom": 23.91, "magnetic_order": "none", "formation_energy_with_spin_orbit_eV_per_atom": -0.725, "band_gap_with_spin_orbit_eV": 0.0, "states_at_fermi_level_with_spin_orbit_per_eV_per_atom": 0.18, "dimensions_of_bonding": 3, "is_polar": false, "nearest_neighbours_Å": {"Sc–Sn": 2.94}, "neighbours": {"Sc": "6 Sn (3 at 2.94 and 3 at 3.12 Å) and 3 Sc at 3.35 Å", "Sn": "8 Sc (4 at 2.94 and 4 at 3.12 Å)"}, "lowest_mixture_of_other_formulas": [{"formula": "Sc6Sn5", "space_group": "Ibam", "share_of_atoms": 0.673, "formation_energy_eV_per_atom": -0.729, "structure_is_from": "the Materials Project"}, {"formula": "Sc5Sn3", "space_group": "P6_3/mcm", "share_of_atoms": 0.327, "formation_energy_eV_per_atom": -0.753, "structure_is_from": "the Materials Project"}], "energy_above_that_mixture_meV_per_atom": 13}, "structure": {"cell": {"a": 8.749}, "sites": [["Sc", "16c", 0.0735, 0.0735, 0.0735], ["Sn", "12a", 0.375, 0, 0.25]], "relaxed_in": "r²SCAN", "before_relaxation": {"source": "a calculated one from the Alexandria database", "space_group": "I-43d", "cell": {"a": 8.753}, "sites": [["Sc", "16c", 0.0737, 0.0737, 0.0737], ["Sn", "12a", 0.375, 0, 0.25]]}}, "notes_on_the_results": {"notes": ["The states at the Fermi level are averaged over about 0.1 eV. Its bands overlap so little that this average may be what gives it most of them, so they and the Sommerfeld coefficient are only rough.", "The relaxed crystal is itself among the listed phases, one from Alexandria.", "No lower state came from starting with parallel spins.", "It has no gap, as the valence and conduction bands overlap, by at least 0.13 eV.", "With spin–orbit coupling it has no gap, as the valence and conduction bands overlap by at least 0.12 eV. Without it there is none, as they overlap by at least 0.13 eV. The two overlaps come from different k-points, so a change in them needn't all be the coupling's.", "Its bands, in r²SCAN, touch or overlap only slightly, and that functional can close a real gap."]}, "run_times": {"relaxation_and_ground_state": ["The learned potential PET-MAD, first guess at the structure, which DFT may not use (14 atoms): 9 s on 4 vCPUs (AMD EPYC).", "r²SCAN single point, 5 runs (14 atoms): from 10 s (5×5×5 k-mesh, light settings) to 20 s (7×7×7 k-mesh) on 4 vCPUs (AMD EPYC), summing to 83 s.", "r²SCAN relaxation (14 atoms, 5×5×5 k-mesh, 4 steps): 9 s on 16 vCPUs (AMD EPYC).", "r²SCAN single point with band energies, 2 runs (14 atoms, 6×6×6 k-mesh): 14 s (bands at 47 k-points) and 21 s (bands at 108 k-points) on 16 vCPUs (AMD EPYC).", "r²SCAN single point with band energies (14 atoms, 6×6×6 k-mesh, bands at 22 k-points): 29 s on 4 vCPUs (AMD EPYC).", "r²SCAN single point with density of states (14 atoms, 4×4×4 k-mesh, 8×8×8 k-mesh for the density of states): 20 s on 4 vCPUs (AMD EPYC).", "r²SCAN+SOC single point with density of states (14 atoms, 4×4×4 k-mesh, 8×8×8 k-mesh for the density of states): 28 s on 16 vCPUs (AMD EPYC).", "r²SCAN+SOC single point with band energies, 2 runs (14 atoms, 4×4×4 k-mesh, bands at 9 k-points): 11 to 18 s each on 16 vCPUs (AMD EPYC).", "Together these used 36 vCPU-minutes."]}}